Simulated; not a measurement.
{"material": "amorphous SiO₂/largely crystalline HfO₂ with an oxide layer of W", "family": "dipole layers between amorphous silica and largely crystalline hafnia", "design": {"dopant": "W", "codopant": null, "share": 50}, "added_cations_1e14_per_cm2": {"W": 7.26}, "method": "Learned potentials made this structure. NEP89 quenched the two films, and PET-MAD relaxed them, and then, with every mass set to 25 u, melted the middle of the stack at 5000 K, held it at 3200 K for 4.5 ps, cooled it to 1400 K in 9 ps and then to 100 K, and relaxed it. r²SCAN at 500 eV (PAW, Γ point, dipole correction) then relaxed it for up to 12 steps, towards 0.12 eV/Å. Atoms tagged 0 stayed where the potentials put them, and those tagged 2 moved as one body. The undoped stacks' and crystalline oxides' values were calculated beforehand in the DFT code, with the same PAW files. A threshold shift is the vacuum step of a blank, which is the same stack with a layer of HfO₂, less this stack's.", "check_against_measurements": "This method missed its check: for six elements, differences between mean shifts were 0.32 V off, where 0.25 was allowed and predicting no change gives 0.44. That supports a large change's direction, and not its size. The other quantities are unchecked. No measured shift was compared for W.", "limits": "There is no silicon channel, gate metal or fixed charge, and the layer was put at the interface by hand. The potentials have no explicit long-range electrostatics. PET-MAD's energies favour large dipoles more than r²SCAN's do, so it probably exaggerates differences between layers. The slab's free faces can set its gap. The melt's height is fixed by an assumed volume for each oxide, which the added thickness mostly repeats.", "note": "This is one small glass. Its step scatters from glass to glass by 0.6 to 1.2 V, depending on the layer, so only the mean of many is a prediction. A state's shares are as the DFT code divides it among the atoms, and another division would give other shares.", "zero_of_the_shifts": "The blank only adds HfO₂ to HfO₂, which should shift nothing, yet its vacuum step lies 0.26 ± 0.05 V from that of the stack with no layer, for an unknown cause. So the zero of these shifts is unsure by about that much, and those from the blank were mostly more negative than the measured ones. This layer's mean shift is negative from the blank and positive from the stack with no layer, so the calculation doesn't show which way it moves a threshold.", "threshold_shift_of_all_cells_V": {"mean": -0.239, "standard_error": 0.08, "cells": 127, "mean_from_the_stack_with_no_layer": 0.022}, "r2SCAN": {"vacuum_step_hafnia_less_silica_eV": -1.711, "slab_gap_eV": 3.522, "highest_filled_state_shares": {"O": 0.96, "Si": 0.0, "Hf": 0.01, "W": 0.03}, "lowest_empty_state_shares": {"O": 0.42, "Si": 0.0, "Hf": 0.02, "W": 0.56}, "threshold_shift_V": 0.795, "largest_force_left_eV_per_angstrom": 0.113, "dopants": {"W": {"effective_coordination_number": 4.58, "oxygen_bond_angstrom": 1.836, "share_of_its_oxygens_on_Si": 0.13, "share_of_its_oxygens_on_Hf": 0.3}}, "Si_O_Si_bridges": 46, "oxygens_on_one_Si": 4, "O_O_bonds": 0}, "structure_from_the_learned_potentials": {"cell_angstrom": [10.5, 10.5, 31.0], "elements": "O O O O O O O O O O Si O O Si O Si O Si Si Si O O Si O Si Si O O O O O O O O O Si Si Si Si O O O O Si Si Si Si O O O O O O Si O Si Si Si O Si Si O O O Si O O O O O O O O O Hf O O Hf O O O O Hf Hf O Hf Hf O O O O O O O Hf Hf Hf O O O Hf O O O O Hf O O O O O Hf Hf O O O O Hf O O O Hf Hf O O Hf Hf O O O Hf O Hf O O Hf Hf O Hf O Hf O O O O W O O W O O W O O W O O O O O W O W O O O O W O O W O O O O O", "tags": "11111101011001100110110011000111111010000000110010101101010001010100000021221212222211112112111112211221111222121222221121212211222221111121221111111111111111111111111111111111", "positions_angstrom": [[1.423, 4.291, 12.37], [2.389, 6.704, 12.928], [9.371, 10.291, 10.785], [1.395, 0.274, 9.633], [9.847, 4.304, 10.745], [1.326, 5.117, 14.863], [4.453, 9.65, 6.81], [9.942, 8.622, 12.566], [8.537, 1.467, 6.361], [8.888, 6.784, 10.886], [1.264, 5.582, 13.338], [7.376, 3.233, 5.048], [0.946, 4.693, 7.05], [3.295, 10.245, 11.971], [5.976, 0.088, 10.581], [6.876, 3.673, 8.971], [5.668, 2.308, 6.573], [6.002, 9.319, 11.55], [1.814, 1.728, 10.174], [7.638, 4.477, 6.089], [7.439, 4.761, 10.001], [6.964, 2.13, 9.453], [7.037, 1.801, 5.833], [3.736, 7.984, 8.868], [9.719, 1.787, 14.098], [10.363, 10.276, 9.524], [4.227, 7.091, 6.462], [0.634, 2.072, 6.641], [2.06, 8.692, 6.943], [8.265, 8.41, 16.916], [4.946, 2.926, 17.332], [3.746, 6.408, 10.682], [7.409, 9.274, 12.313], [0.704, 2.112, 11.276], [2.753, 7.01, 15.815], [10.15, 5.696, 7.073], [10.144, 7.205, 11.821], [1.544, 3.213, 7.379], [5.978, 0.838, 9.22], [6.539, 0.26, 5.456], [0.088, 8.867, 8.775], [5.784, 6.479, 8.438], [7.687, 3.846, 7.587], [4.573, 2.698, 7.699], [2.528, 7.268, 11.403], [4.841, 7.122, 9.667], [0.469, 8.68, 7.193], [9.09, 5.178, 5.948], [5.801, 7.974, 10.662], [5.279, 3.87, 8.613], [2.755, 8.876, 11.287], [10.352, 9.984, 6.418], [3.13, 1.147, 11.083], [8.925, 9.837, 12.275], [9.738, 0.863, 8.548], [0.116, 3.478, 11.882], [5.798, 6.813, 6.831], [8.93, 5.41, 10.026], [4.536, 1.378, 8.655], [9.944, 0.983, 6.947], [3.575, 8.362, 7.28], [4.771, 9.765, 12.503], [6.461, 5.6, 6.002], [9.044, 0.509, 13.371], [6.073, 9.755, 6.673], [2.493, 10.443, 13.358], [9.519, 5.755, 8.567], [6.605, 8.215, 6.521], [3.15, 3.108, 7.038], [6.627, 10.364, 8.088], [1.504, 2.949, 8.967], [10.481, 7.232, 6.676], [4.67, 1.302, 24.135], [4.73, 8.468, 16.981], [1.168, 8.023, 25.524], [1.165, 9.277, 23.941], [4.783, 10.297, 20.397], [6.417, 5.439, 24.424], [9.45, 10.39, 18.456], [1.17, 6.552, 24.137], [6.416, 4.064, 25.894], [8.164, 9.279, 23.941], [9.918, 5.44, 24.424], [4.67, 2.772, 25.526], [1.19, 0.285, 20.391], [1.178, 3.875, 21.872], [9.736, 1.082, 20.228], [9.93, 5.14, 22.329], [8.167, 6.555, 24.134], [6.515, 10.291, 18.19], [6.489, 7.835, 21.762], [1.171, 4.026, 23.944], [10.132, 2.376, 18.604], [6.399, 10.363, 22.371], [2.823, 6.469, 20.511], [1.175, 9.18, 21.791], [3.103, 1.109, 20.483], [2.92, 1.624, 25.952], [2.917, 4.065, 25.902], [2.784, 2.622, 21.799], [8.183, 3.842, 21.787], [9.913, 1.625, 25.951], [2.92, 6.876, 25.952], [6.384, 5.146, 22.177], [7.99, 10.376, 20.426], [6.331, 6.332, 20.273], [6.484, 8.113, 19.058], [6.417, 9.316, 25.9], [8.168, 1.307, 24.126], [4.668, 6.554, 24.133], [2.972, 10.399, 22.242], [9.915, 0.189, 24.425], [4.678, 3.828, 21.811], [6.416, 6.873, 25.951], [9.918, 6.875, 25.95], [4.674, 9.278, 23.939], [4.665, 4.027, 23.943], [2.917, 0.19, 24.424], [2.944, 7.874, 22.058], [10.134, 2.665, 21.565], [1.167, 1.302, 24.141], [4.685, 8.912, 21.884], [4.669, 8.023, 25.524], [9.882, 10.394, 22.188], [2.918, 9.316, 25.893], [8.168, 2.773, 25.52], [6.432, 1.25, 20.845], [9.696, 4.588, 17.004], [8.168, 4.031, 23.938], [6.422, 1.622, 25.949], [8.167, 8.024, 25.525], [9.916, 4.067, 25.896], [6.42, 0.187, 24.424], [4.823, 2.36, 20.361], [9.885, 7.833, 22.187], [10.003, 6.504, 20.682], [8.212, 8.99, 21.869], [4.61, 5.431, 16.739], [1.168, 2.775, 25.528], [6.439, 2.659, 22.271], [2.919, 5.437, 24.429], [9.913, 9.316, 25.896], [1.13, 7.752, 20.355], [1.108, 5.192, 20.355], [2.638, 3.699, 16.607], [2.172, 7.89, 17.395], [10.283, 6.162, 13.044], [2.875, 9.12, 18.597], [2.187, 0.474, 15.112], [8.785, 8.004, 19.855], [6.957, 4.548, 15.658], [9.178, 2.99, 17.218], [2.934, 5.164, 22.27], [6.673, 5.543, 18.397], [8.108, 9.168, 18.419], [4.604, 5.234, 20.324], [0.77, 1.483, 14.419], [7.493, 3.04, 17.798], [8.23, 5.393, 20.449], [3.945, 4.723, 14.221], [4.935, 9.172, 18.526], [9.086, 2.087, 15.566], [3.234, 2.079, 17.476], [4.067, 0.595, 18.166], [2.078, 9.408, 15.905], [1.672, 1.286, 16.835], [2.647, 6.474, 18.422], [6.097, 4.41, 17.126], [2.515, 2.53, 19.046], [3.726, 1.278, 15.455], [3.09, 5.173, 15.614], [0.478, 7.856, 17.543], [4.449, 7.787, 20.013], [8.022, 2.382, 20.344], [0.983, 7.09, 10.872], [9.632, 3.064, 13.108]]}, "structure_after_r2SCAN": {"cell_angstrom": [10.5, 10.5, 31.0], "elements": "O O O O O O O O O O Si O O Si O Si O Si Si Si O O Si O Si Si O O O O O O O O O Si Si Si Si O O O O Si Si Si Si O O O O O O Si O Si Si Si O Si Si O O O Si O O O O O O O O O Hf O O Hf O O O O Hf Hf O Hf Hf O O O O O O O Hf Hf Hf O O O Hf O O O O Hf O O O O O Hf Hf O O O O Hf O O O Hf Hf O O Hf Hf O O O Hf O Hf O O Hf Hf O Hf O Hf O O O O W O O W O O W O O W O O O O O W O W O O O O W O O W O O O O O", "tags": "11111101011001100110110011000111111010000000110010101101010001010100000021221212222211112112111112211221111222121222221121212211222221111121221111111111111111111111111111111111", "positions_angstrom": [[1.53, 4.253, 12.432], [2.534, 6.694, 12.959], [9.529, 10.315, 10.856], [1.445, 0.29, 9.571], [9.909, 4.272, 10.811], [1.686, 5.139, 14.911], [4.453, 9.65, 6.81], [10.008, 8.562, 12.614], [8.537, 1.467, 6.361], [8.979, 6.709, 10.965], [1.443, 5.559, 13.392], [7.376, 3.233, 5.048], [0.946, 4.693, 7.05], [3.385, 10.245, 12.017], [6.01, 0.105, 10.587], [6.876, 3.673, 8.971], [5.668, 2.308, 6.573], [6.1, 9.333, 11.544], [1.861, 1.718, 10.171], [7.638, 4.477, 6.089], [7.494, 4.731, 10.009], [6.964, 2.129, 9.437], [7.037, 1.801, 5.833], [3.736, 7.984, 8.868], [9.922, 1.736, 14.216], [10.41, 10.287, 9.516], [4.227, 7.091, 6.462], [0.634, 2.072, 6.641], [2.06, 8.692, 6.943], [8.627, 8.57, 17.273], [5.323, 3.086, 17.491], [3.822, 6.438, 10.704], [7.515, 9.338, 12.301], [0.78, 2.1, 11.298], [2.884, 7.121, 16.159], [10.15, 5.696, 7.073], [10.232, 7.138, 11.896], [1.544, 3.213, 7.379], [5.978, 0.838, 9.22], [6.539, 0.26, 5.456], [0.088, 8.867, 8.775], [5.784, 6.479, 8.438], [7.687, 3.846, 7.587], [4.573, 2.698, 7.699], [2.607, 7.276, 11.44], [4.878, 7.156, 9.664], [0.469, 8.68, 7.193], [9.09, 5.178, 5.948], [5.878, 8.009, 10.625], [5.279, 3.87, 8.613], [2.788, 8.89, 11.352], [10.352, 9.984, 6.418], [3.166, 1.121, 11.102], [9.059, 9.83, 12.33], [9.738, 0.863, 8.548], [0.205, 3.453, 11.946], [5.798, 6.813, 6.831], [8.992, 5.367, 10.053], [4.536, 1.378, 8.655], [9.944, 0.983, 6.947], [3.575, 8.362, 7.28], [4.868, 9.736, 12.509], [6.461, 5.6, 6.002], [9.254, 0.448, 13.486], [6.073, 9.755, 6.673], [2.701, 10.462, 13.472], [9.519, 5.755, 8.567], [6.605, 8.215, 6.521], [3.15, 3.108, 7.038], [6.627, 10.364, 8.088], [1.504, 2.949, 8.967], [10.481, 7.232, 6.676], [4.914, 1.593, 24.473], [4.955, 8.48, 17.372], [1.412, 8.314, 25.863], [1.41, 9.568, 24.28], [5.023, 10.626, 20.612], [6.661, 5.729, 24.762], [9.682, 10.714, 18.703], [1.414, 6.842, 24.475], [6.66, 4.354, 26.233], [8.408, 9.57, 24.28], [10.162, 5.731, 24.763], [4.914, 3.062, 25.864], [1.411, 0.604, 20.731], [1.392, 4.205, 22.218], [9.968, 1.42, 20.48], [10.167, 5.448, 22.674], [8.411, 6.845, 24.472], [6.83, 10.461, 18.376], [6.743, 8.164, 22.083], [1.415, 4.316, 24.283], [10.432, 2.639, 18.862], [6.622, 10.688, 22.684], [3.074, 6.794, 20.871], [1.41, 9.505, 22.137], [3.316, 1.426, 20.809], [3.164, 1.914, 26.29], [3.161, 4.355, 26.241], [2.971, 2.949, 22.053], [8.429, 4.156, 22.102], [10.157, 1.916, 26.29], [3.164, 7.166, 26.29], [6.625, 5.451, 22.507], [8.234, 10.706, 20.726], [6.564, 6.627, 20.59], [6.782, 8.372, 19.38], [6.661, 9.606, 26.238], [8.412, 1.598, 24.464], [4.912, 6.844, 24.471], [3.24, 10.72, 22.562], [10.159, 0.48, 24.763], [4.914, 4.144, 22.149], [6.66, 7.163, 26.29], [10.162, 7.166, 26.289], [4.918, 9.569, 24.278], [4.909, 4.317, 24.282], [3.161, 0.48, 24.763], [3.217, 8.198, 22.403], [10.362, 2.993, 21.846], [1.411, 1.592, 24.48], [4.944, 9.252, 22.181], [4.913, 8.314, 25.862], [10.116, 10.71, 22.53], [3.162, 9.607, 26.232], [8.412, 3.064, 25.859], [6.676, 1.58, 21.161], [10.175, 4.52, 16.866], [8.412, 4.322, 24.277], [6.666, 1.913, 26.287], [8.411, 8.314, 25.864], [10.16, 4.357, 26.234], [6.664, 0.477, 24.762], [5.046, 2.672, 20.713], [10.122, 8.149, 22.552], [10.254, 6.836, 21.046], [8.46, 9.322, 22.193], [4.789, 5.588, 17.074], [1.412, 3.065, 25.867], [6.697, 2.976, 22.588], [3.163, 5.727, 24.767], [10.157, 9.607, 26.235], [1.383, 8.083, 20.723], [1.353, 5.521, 20.707], [3.064, 3.771, 16.621], [2.478, 8.159, 17.714], [10.443, 6.125, 13.142], [3.171, 9.432, 18.905], [2.471, 0.57, 15.214], [9.086, 8.35, 20.211], [7.155, 4.987, 15.925], [9.549, 3.022, 17.322], [3.168, 5.463, 22.623], [6.866, 5.717, 18.766], [8.411, 9.418, 18.715], [4.83, 5.549, 20.688], [0.992, 1.491, 14.512], [7.892, 3.32, 17.873], [8.482, 5.738, 20.8], [4.41, 5.2, 14.439], [5.221, 9.407, 18.788], [9.339, 2.009, 15.725], [3.626, 2.173, 17.518], [4.517, 0.672, 18.044], [2.466, 9.551, 16.112], [1.991, 1.452, 16.91], [2.915, 6.778, 18.8], [6.347, 4.672, 17.386], [2.928, 2.562, 19.118], [4.007, 1.416, 15.449], [3.375, 5.375, 15.766], [0.792, 8.209, 17.904], [4.722, 8.1, 20.354], [8.246, 2.728, 20.62], [1.063, 7.051, 10.93], [9.782, 3.008, 13.216]]}, "run_times": ["melt and quench of 2 cells with the learned potential PET-MAD, 64 runs (176 atoms): 2,266 to 5,828 s each on 4 vCPUs (AMD EPYC, Intel Xeon).", "r²SCAN relaxation, 126 runs (176 atoms): 113 to 816 s each on 16 vCPUs (AMD EPYC, Intel Xeon).", "HSE06 single point, 4 runs (176 atoms): 574 to 992 s each on 16 vCPUs (AMD EPYC, Intel Xeon).", "r²SCAN relaxation (176 atoms): 554 s on 16 vCPUs (AMD EPYC)."]}